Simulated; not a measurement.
{"formula": "V6O13", "space_group": "C2/m", "property": "the elastic constants, and the bulk, shear and Young's moduli", "method": {"name": "small strains, starting from the crystal as relaxed in r²SCAN", "program": "VASP 6.6.1", "run_in": "r²SCAN", "as_run": ["VASP strained the relaxed crystal, in r²SCAN."], "in_general": "The cell is strained slightly along each independent direction, its atoms are relaxed, and the elastic constants are read from the stresses, in the ground state's own method and magnetic order. The moduli are Hill's means for a dense polycrystal at 0 K. They say how a perfect crystal gives at first, and nothing of when it yields or breaks. Our DFT code, VASP or ABINIT gives the forces and stresses, and our own scripts fit the constants to them. Outside our DFT code they also relax the atoms, and they correct VASP's stress for its cutoff.", "caveats": ["The ground state's runs didn't search the filling of the open d or f shell, so a state of lower energy, perhaps with a gap, may have been missed."]}, "notes": ["VASP strained the relaxed crystal, in r²SCAN."], "structure": {"cell": {"a": 11.859, "b": 3.659, "c": 10.127, "beta": 100.75}, "sites": [["V", "4i", 0.0878, 0, 0.638], ["V", "4i", 0.1473, 0, -0.0005], ["V", "4i", 0.2104, 0, 0.3628], ["O", "2a", 0, 0, 0], ["O", "4i", 0.0628, 0, 0.4077], ["O", "4i", 0.1135, 0, 0.8036], ["O", "4i", 0.1766, 0, 0.1982], ["O", "4i", 0.2514, 0, 0.5937], ["O", "4i", 0.3198, 0, 0.9991], ["O", "4i", 0.3794, 0, 0.3857]], "relaxed_in": "r²SCAN", "starting_structure": "a measured one from the Crystallography Open Database"}, "values": {"bulk_modulus_in_GPa": null, "shear_modulus_in_GPa": null, "Young's_modulus_in_GPa": null}, "notes_on_the_results": {"notes": ["Stiffness: no result. A strained cell's calculation didn't finish."]}, "run_times": {"this_calculation": ["The learned potential PET-OMat, finite-difference Hessian to precondition DFT's relaxation, 3 runs (19 atoms): 11 to 14 s each on 4 vCPUs (AMD EPYC), summing to 39 s.", "VASP, r²SCAN relaxation in a fixed cell for the elastic constants, unfinished (19 atoms, 1,350 k-points, spin-polarised): 5.0 h on 32 vCPUs (Intel Xeon).", "Together these used 160 vCPU-hours."]}}